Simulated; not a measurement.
{"formula": "HgS2O6F2", "space_group": "P-3", "property": "Bader charges", "method": {"name": "r²SCAN+rVV10, with Bader's analysis of the density", "program": "our DFT code", "known_error": "In our tests on over 100 crystals, our DFT code's and VASP's mean charges of an element differed by 0.01 e in the median, and by about 0.3 e at most, in perchlorates, where our DFT code's match a calculation with all the electrons."}, "notes": ["A Bader charge is not an oxidation state: in a salt it's usually smaller, and in an alloy it also counts how the atoms share the space.", "Our own script averages the atoms' charges, and gives any maximum of the density on a bond between two like atoms of a non-metal or metalloid to those atoms.", "The values leave out spin–orbit coupling.", "The remaining notes are on the crystal's structure and ground state.", "The gap in r²SCAN+rVV10 is typically 20 to 30% too narrow, by our tests."], "structure": {"cell": {"a": 5.114, "c": 7.044}, "sites": [["Hg", "1a", 0, 0, 0], ["S", "2d", "1/3", "2/3", 0.244], ["O", "6g", 0.054, 0.3947, 0.1954], ["F", "2d", "1/3", "2/3", 0.4654]], "relaxed_in": "r²SCAN+rVV10", "starting_structure": "a calculated one from the Alexandria database"}, "values": {"mean_charges_e": {"Hg": 1.35, "S": 4.08, "O": -1.34, "F": -0.72}, "mean_basin_volumes_Å3": {"Hg": 17.6, "S": 3.7, "O": 15.9, "F": 15.1}}, "ground_state": {"method": "r²SCAN+rVV10", "program": "our DFT code", "energy_above_hull_meV_per_atom": 0, "magnetic_order": "none"}, "notes_on_the_results": {"notes": ["The basins leave out 5% of the cell, where the density is under 0.001 electrons per bohr³."]}, "run_times": {"this_property": ["Our DFT code, r²SCAN+rVV10 single point with Bader charges (11 atoms, 288 k-points): 16 s on 4 vCPUs (Intel Xeon)."]}}